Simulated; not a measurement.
{"formula": "Cr3C", "space_group": "Pnma", "property": "dilute substitutional solute", "of": {"solute": "Sc", "on_the_site_of": "Cr"}, "method": {"name": "r²SCAN supercell, relaxed in a fixed cell and corrected for its strain", "program": "dft", "known_error": "In pure non-magnetic metals, plain r²SCAN missed 22 measured heats of solution by 0.13 eV on average and up to 0.5, 32 changes of volume by 0.6 Å³ and up to 3.8, with transition metals' the worst, and 18 bindings with a vacancy by 0.07 eV and up to 0.2, and all three heats at saturation were 0.3 to 0.7 eV too high; no compound was checked; no magnet was checked in this functional."}, "notes": ["An element's sites are numbered in the order in which the structure lists them.", "The remaining notes are on the crystal's structure and ground state.", "r²SCAN puts the magnetic metals Cr, Fe and Co too low in energy beside many of their compounds, so one that has been made can seem unstable, most of all where that element is among its competing phases.", "r²SCAN can give a metal moments that are too large, or that the real one lacks, and can choose the wrong order."], "structure": {"cell": {"a": 5.195, "b": 6.581, "c": 4.56}, "sites": [["Cr", "4c", 0.0272, 0.25, 0.1538], ["Cr", "8d", 0.1764, 0.0571, 0.6594], ["C", "4c", 0.3744, 0.25, 0.9326]], "relaxed_in": "r²SCAN", "starting_structure": "a calculated one from the Materials Project"}, "values": {"replaces": "Cr", "site": ["Cr", "4c", 0.0272, 0.25, 0.1538], "heat_of_solution_from_its_element_eV": 0.29, "chemical_potential_of_the_replaced_atom_for_that_heat_from_its_element_eV": 0.0, "heat_of_solution_at_saturation_eV": 1.82, "change_of_volume_Å3_per_solute_atom": 6.3}, "ground_state": {"method": "r²SCAN", "program": "dft", "energy_above_hull_meV_per_atom": 113, "magnetic_order": "ferrimagnetic"}, "notes_on_the_results": {"notes": ["One atom of Sc took the place of one of Cr in a ferrimagnetic supercell of 96 atoms that repeats every 9.5 Å, and the atoms were relaxed in the fixed cell. Each of two unlike sites was calculated.", "Its heat of solution on Cr1 is 0.29 eV, counted from hcp Sc (space group P6_3/mmc, ferromagnetic in r²SCAN, unlike the real metal; the moments lower that metal by about 40 meV per Sc atom). By these energies the host lies above a mixture of other phases, and so can't grow in equilibrium. The conditions that those would set stand in for its growth, with a chemical potential, counted from the element at 0 K, of 0.00 eV for Cr. The heat would be 0.79 eV on Cr2. At saturation the heat on Cr1 is 1.82 eV, with chemical potentials, counted from the elements at 0 K, of −1.53 eV for Sc and 0.00 eV for Cr, in equilibrium with elemental Cr, solid Cr₃C₂ from the Materials Project and solid Sc₂Cr₂C₃ (structure by analogy). That heat depends on how stable solid Sc₂Cr₂C₃ really is, for which only a predicted structure was used. The higher the heat at saturation, the less dissolves there. The other elements' sites weren't calculated, and may be cheaper. The host lies 113 meV per atom above its competing phases of other formulas, and is taken as level with them for the chemical potentials, which is a convention: setting them by the host and some of those phases could move a heat by many times that much.", "With the Sc on Cr1, relaxing moves the nearest atoms: 2 C by 0.04 to 0.17 Å outwards; 2 Cr by 0.08 Å outwards. The Sc ends 0.22 Å off the site, and as nearest neighbours has 3 C at 2.20 to 2.52 Å and 4 Cr at 2.57 to 2.62 Å. By the cell's stress and the host's bulk modulus, each atom of Sc would swell the crystal by 6.3 Å³, or 64% of a mean atom's volume. For the fixed cell's strain, 0.02 eV has been taken off its energy there. For a large misfit, larger cells changed the heats by up to 0.2 eV in our three tests, and may change them by more. The Sc itself has next to no moment. The cell has a net moment of 1.19 μB.", "On Cr2 the Sc would change the volume by +10.5 Å³, and has 3 C at 2.20 to 2.35 Å and 6 Cr at 2.55 to 2.61 Å.", "No site between the atoms was calculated. Each cell was relaxed again after the Sc had been pushed 0.3 Å off its place, so that no symmetry could hold it. That gained no more than 0.02 eV. A lower form may still have been missed. Zero-point motion and the entropy of vibrations are left out."]}, "run_times": {"this_property": ["Choice of a supercell: 2 s on 16 vCPUs (AMD EPYC).", "r²SCAN single point (16 atoms, 1,050 k-points, spin-polarised): 3.1 min on 16 vCPUs (AMD EPYC).", "r²SCAN single point, 7 runs (spin-polarised): from 2.5 min (16 atoms, 1,050 k-points) to 17 min (96 atoms, 175 k-points) on 16 vCPUs (AMD EPYC), summing to 36 min.", "r²SCAN single point (96 atoms, 175 k-points, spin-polarised): 18 min on 32 vCPUs (Intel Xeon).", "r²SCAN relaxation in a fixed cell, 6 runs (96 atoms, 18 k-points, spin-polarised): from 3.5 min (5 steps) to 8.0 min (7 steps) on 16 vCPUs (AMD EPYC), summing to 34 min.", "Together these used 29 vCPU-hours.", "Its runs, timed or not, include those on the perfect crystal, but not any shared ones behind its elements' energies and its competing phases."]}}